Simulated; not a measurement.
{"formula": "Co3Ga2Al2", "space_group": "R-3m", "property": "relaxed structure and formation energy", "method": {"name": "r²SCAN", "program": "dft", "known_error": "On magnetic metals in our tests, it missed measured formation enthalpies by 0.08 eV per atom and volumes by 2% on average. Its competing phases and elements may have used one too. Put on one zero, their energies agreed within 0.13 meV per atom in nine of ten, but about one magnetic run in fifty ended in another state."}, "notes": ["A learned potential took the relaxation's first steps, and DFT finished it. No distortion of lower symmetry was looked for, except any that an order of spins or orbitals brings, so the crystal may be unstable against one.", "The hull is built from a list of measured and predicted phases of these elements, in the same method. Most of those were relaxed by a learned potential and then loosely by DFT, which in a few left the potential's cell as it was.", "In our tests the cohesive energies of 22 transition metals missed by 0.4 eV per atom on average, and a compound carries its elements' errors in proportion.", "The states at the Fermi level are averaged over about 0.1 eV.", "A label such as Co1 counts that element's sites, in the structure's order.", "The formation energy is relative to ferromagnetic fcc Co (lower in r²SCAN than its usual form), α-Ga and fcc Al.", "Our list of phases has no other structure of this formula, so none was compared.", "r²SCAN puts the magnetic metals Cr, Fe and Co too low in energy beside many of their compounds, so one that has been made can seem unstable, most of all where that element is among its competing phases. In our tests, the formation energies of CoSb, Co₂P, Zr₂Co, HfCo₂, FeGe, FeSi and Cr₃Si lay about 0.1 to 0.2 eV per atom above measured ones, but those of Pt's alloys with Cr or Fe (CrPt₃, FePt, FePt₃ and Fe₃Pt) lay about as far below.", "r²SCAN can give a metal moments that are too large, or that the real one lacks, and can choose the wrong order."], "caution": "Some of these results are doubtful; see the notes after them.", "values": {"formation_energy_eV_per_atom": -0.303, "energy_above_hull_meV_per_atom": 92, "cohesive_energy_eV_per_atom": 4.17, "band_gap_eV": 0.0, "states_at_fermi_level_per_eV_per_atom": 0.46, "unenhanced_sommerfeld_coefficient_mJ_per_K2_per_mol_of_atoms": 1.09, "density_g_per_cm3": 6.81, "volume_Å3_per_atom": 12.89, "magnetic_order": "antiferromagnetic", "kind_of_order_is_decided_in_this_method": true, "net_moment_μB_per_formula_unit": 0.0, "dimensions_of_bonding": 3, "is_polar": false, "nearest_neighbours_Å": {"Co–Al": 2.41, "Co–Ga": 2.42}, "neighbours": {"Co1": "2 Ga at 2.46 Å, 6 Al at 2.46 Å and 6 Co at 2.80 Å", "Co2": "4 Al (1 at 2.41 and 3 at 2.43 Å), 4 Ga (1 at 2.42 and 3 at 2.48 Å) and 3 Co at 2.80 Å", "Ga": "5 Co (1 at 2.42, 1 at 2.46 and 3 at 2.48 Å), 3 Ga at 2.78 Å and 3 Al at 2.83 Å", "Al": "7 Co (1 at 2.41, 3 at 2.43 and 3 at 2.46 Å) and 3 Ga at 2.83 Å"}, "shortest_distances_of_other_pairs_Å": {"Al–Al": 2.86}, "lowest_mixture_of_other_formulas": [{"formula": "CoAl", "space_group": "Pm-3m", "share_of_atoms": 0.571, "formation_energy_eV_per_atom": -0.537, "structure_is_from": "the Materials Project"}, {"formula": "CoGa2", "space_group": "P4/mmm", "share_of_atoms": 0.429, "formation_energy_eV_per_atom": -0.204, "structure_is_by_analogy": true}], "energy_above_that_mixture_meV_per_atom": 92}, "structure": {"cell": {"a": 4.015, "c": 19.388}, "sites": [["Co", "3a", 0, 0, 0], ["Co", "6c", 0, 0, 0.2519], ["Ga", "6c", 0, 0, 0.127], ["Al", "6c", 0, 0, 0.3763]], "relaxed_in": "r²SCAN", "before_relaxation": {"source": "a calculated one from the Alexandria database", "space_group": "R-3m", "cell": {"a": 4.038, "c": 19.478}, "sites": [["Co", "3a", 0, 0, 0], ["Co", "6c", 0, 0, 0.2537], ["Ga", "6c", 0, 0, 0.1281], ["Al", "6c", 0, 0, 0.3788]]}}, "notes_on_the_results": {"notes": ["In its magnetic order, a distortion strains the crystal by up to 0.6% and shifts atoms by up to 0.03 Å, which is averaged out in the structure that is given."]}, "run_times": {"relaxation_and_ground_state": ["The learned potential PET-OMat, first guess at the structure, which DFT may not use (7 atoms): 6 s on 4 vCPUs (Intel Xeon).", "r²SCAN single point, 11 runs: from 6 s (7 atoms, 512 k-points, spin-polarised, light settings) to 25 s (14 atoms, 250 k-points, spin-polarised, light settings) on 4 vCPUs, summing to 2.6 min.", "r²SCAN single point, 2 runs (spin-polarised): 7 s (14 atoms, 256 k-points, light settings) and 7 s (7 atoms, 1,296 k-points) on 16 vCPUs (AMD EPYC).", "r²SCAN single point, 2 runs (spin-polarised): 4 s (14 atoms, 648 k-points) and 4 s (28 atoms, 128 k-points, light settings) on one H100 GPU.", "r²SCAN relaxation (7 atoms, 500 k-points, spin-polarised, 6 steps): 27 s on 4 vCPUs (Intel Xeon Platinum 8488C).", "r²SCAN relaxation (14 atoms, 648 k-points, spin-polarised, 5 steps): 5 s on one H100 GPU.", "r²SCAN single point, 3 runs (spin-polarised, light settings): from 47 s (7 atoms, 500 k-points) to 96 s (14 atoms, 256 k-points) on 4 vCPUs, summing to 3.8 min.", "r²SCAN single point with band energies (14 atoms, 648 k-points, bands at 348 k-points, spin-polarised): 5 s on one H100 GPU.", "Together these used 32 vCPU-minutes and 17 s of an H100."]}}